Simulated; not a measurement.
{"formula": "C20H34N2NiO4P2S4", "space_group": "P-1", "property": "Bader charges", "method": {"name": "r²SCAN+rVV10, with Bader's analysis of the density", "program": "our DFT code", "known_error": "In our tests on over 100 crystals, our DFT code's and VASP's mean charges of an element differed by 0.01 e in the median, and by about 0.3 e at most, in perchlorates, where our DFT code's match a calculation with all the electrons."}, "notes": ["Sites are numbered by element in the order of the structure's list, and are given only where an element's atoms differ by 0.05 e or more.", "A Bader charge is not an oxidation state: in a salt it's usually smaller, and in an alloy it also counts how the atoms share the space.", "Our own script averages the atoms' charges, and gives any maximum of the density on a bond between two like atoms of a non-metal or metalloid to those atoms.", "The remaining notes are on the crystal's structure and ground state.", "Without a U, the gap in r²SCAN+rVV10 of a compound with moments on an open d shell can be several times too narrow.", "r²SCAN+rVV10 can choose the wrong magnetic order, or give one to a crystal that really has none."], "caution": "The crystal's structure or ground state is in some doubt; see the notes after the results.", "structure": {"cell": {"a": 8.26, "b": 9.006, "c": 9.567, "alpha": 85.92, "beta": 83.73, "gamma": 71.14}, "sites": [["N", "2i", 0.0719, 0.145, 0.1238], ["H", "2i", 0.0677, 0.4889, 0.7565], ["H", "2i", 0.1357, 0.6621, 0.9172], ["H", "2i", 0.1041, 0.5422, 0.4205], ["H", "2i", 0.1063, 0.8915, 0.6264], ["H", "2i", 0.1585, 0.9496, 0.4512], ["H", "2i", 0.3212, 0.457, 0.3585], ["H", "2i", 0.2207, 0.3272, 0.9173], ["H", "2i", 0.2879, 0.9673, 0.177], ["H", "2i", 0.3109, 0.6653, 0.4944], ["H", "2i", 0.2355, 0.3684, 0.5049], ["H", "2i", 0.3735, 0.123, 0.3404], ["H", "2i", 0.405, 0.7108, 0.6371], ["H", "2i", 0.4606, 0.7701, 0.462], ["H", "2i", 0.413, 0.1743, 0.95], ["H", "2i", 0.3932, 0.4626, 0.7522], ["H", "2i", 0.4154, 0.6878, 0.2085], ["H", "2i", 0.459, 0.437, 0.9248], ["Ni", "1a", 0, 0, 0], ["C", "2i", 0.0242, 0.7051, 0.8578], ["C", "2i", 0.0138, 0.3905, 0.2321], ["C", "2i", 0.1585, 0.3318, 0.3069], ["C", "2i", 0.2107, 0.9049, 0.5512], ["C", "2i", 0.212, 0.0884, 0.1946], ["C", "2i", 0.2057, 0.4308, 0.4039], ["C", "2i", 0.2595, 0.1763, 0.2855], ["C", "2i", 0.3565, 0.7533, 0.5352], ["C", "2i", 0.3512, 0.2649, 0.8731], ["C", "2i", 0.4532, 0.3755, 0.8322], ["P", "2i", 0.2253, 0.076, 0.7566], ["O", "2i", 0.2734, 0.0251, 0.5976], ["O", "2i", 0.3409, 0.1892, 0.7472], ["S", "2i", 0.0233, 0.8076, 0.2017], ["S", "2i", 0.2999, 0.8967, 0.8943]], "relaxed_in": "r²SCAN+rVV10", "starting_structure": "a measured one from the Crystallography Open Database"}, "values": {"mean_charges_e": {"N": -1.33, "H": 0.05, "Ni": 1.02, "C": 0.18, "P": 2.85, "O": -1.36, "S": -0.94}, "charges_of_unlike_sites_e": {"H1": 0.07, "H2": 0.08, "H3": 0.04, "H4": 0.04, "H5": 0.05, "H6": 0.03, "H7": 0.04, "H8": 0.08, "H9": 0.02, "H10": 0.05, "H11": 0.09, "H12": 0.02, "H13": 0.04, "H14": 0.06, "H15": 0.02, "H16": 0.02, "H17": 0.02, "C1": 0.52, "C2": -0.03, "C3": -0.01, "C4": 0.44, "C5": 0.52, "C6": -0.02, "C7": -0.02, "C8": -0.02, "C9": 0.43, "C10": -0.01}, "mean_basin_volumes_Å3": {"N": 11.5, "H": 6.6, "Ni": 10.1, "C": 10.0, "P": 5.9, "O": 14.8, "S": 30.8}}, "ground_state": {"method": "r²SCAN+rVV10", "program": "our DFT code", "energy_above_hull_meV_per_atom": 137, "magnetic_order": "ferromagnetic", "kind_of_order_is_decided_in_this_method": false}, "notes_on_the_results": {"notes": ["The basins leave out 2% of the cell, where the density is under 0.001 electrons per bohr³.", "The remaining notes are on the crystal's structure and ground state.", "Its volume ends 9% smaller than in the measured structure from which it began. The calculation leaves out thermal and zero-point expansion.", "The magnetic order is undecided, since the lowest states are too close to rank with confidence. The spins lie 8.3 Å or more apart and hardly couple, so they would be paramagnetic at all but the lowest temperatures.", "The gap depends on the order: in r²SCAN+rVV10 and on the same k-points, another state, with opposed spins and no net moment, has a gap that is 0.08 eV wider."]}, "run_times": {"this_property": ["Our DFT code, r²SCAN+rVV10 single point with Bader charges (67 atoms, 64 k-points, spin-polarised): 4.2 min on 16 vCPUs (Intel Xeon)."]}}